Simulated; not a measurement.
{"formula": "Mg3Sb2", "space_group": "P-3m1", "property": "an insulator's quasiparticle gap, as photoemission measures it", "method": {"name": "G₀W₀, starting from the crystal as relaxed in r²SCAN+rVV10", "program": "dft", "settings": {"start": "r²SCAN"}, "as_run": ["G₀W₀ from r²SCAN, by the DFT code, on the structure that r²SCAN+rVV10 relaxed in the DFT code, with the screening's full dependence on frequency and without spin–orbit coupling or phonons."], "by_quantity": ["band gap, least direct gap: G₀W₀ from r²SCAN"], "in_general": "One step of many-body perturbation theory corrects a starting functional's band edges for screened exchange and correlation. Excitons, phonons and spin–orbit coupling, which usually lower absorption edges, are left out. Started from r²SCAN it averaged 0.1 eV above 24 simple solids' measured gaps, and started from HSE06 0.3, scattering by 0.2. From r²SCAN, shallow filled d levels left gaps too narrow, by 1.4 eV in CuCl and 0.5 in ZnO, probably partly because our basis is incomplete. The DFT code calculates the quasiparticle levels. Our own scripts extrapolate them in plane waves and k-points, interpolate the corrections onto the crystal's denser bands, and for heavy atoms may estimate spin–orbit coupling from its effect in r²SCAN."}, "notes": ["G₀W₀ from r²SCAN, by the DFT code, on the structure that r²SCAN+rVV10 relaxed in the DFT code, with the screening's full dependence on frequency and without spin–orbit coupling or phonons."], "caution": "Some of these results are doubtful; see the notes after them.", "structure": {"cell": {"a": 4.554, "c": 7.216}, "sites": [["Mg", "1a", 0, 0, 0], ["Mg", "2d", "1/3", "2/3", 0.3666], ["Sb", "2d", "1/3", "2/3", 0.7721]], "relaxed_in": "r²SCAN+rVV10", "starting_structure": "a measured one from the Crystallography Open Database"}, "values": {"band_gap_by_G₀W₀_from_r²SCAN_in_eV": 0.96, "least_direct_gap_by_G₀W₀_from_r²SCAN_in_eV": 2.1, "excess_of_the_least_direct_gap_over_the_band_gap_by_G₀W₀_from_r²SCAN_in_eV": 1.15}, "notes_on_the_results": {"notes": ["Band gap by G₀W₀: 0.96 eV, indirect, from Γ to a point near k = (0.44, 0, 0.33). The least direct gap is 2.10 eV, at Γ. In r²SCAN+rVV10 the conduction-band bottom lies elsewhere, at K. G₀W₀ puts the band there 0.06 eV above its own bottom. Here k is in the reciprocal axes of the conventional cell.", "In r²SCAN without rVV10, G₀W₀'s two edge states lie 0.61 eV apart. With bare exact exchange in place of r²SCAN's exchange and correlation they would lie 4.6 eV apart, so screening takes back 3.6 eV. The quasiparticles' weights Z are 0.77 at the top and 0.78 at the bottom.", "Convergence: 108 k-points, with the screening and the empty bands cut off at 100 eV, give an unconverged 0.84 eV. Extrapolating the mesh, from 72 and 108 points, changes that by +0.04 eV. Extrapolating the basis, by runs with harder PAW files and cutoffs of up to 260 eV on a coarser mesh, and by a remainder that is fitted to higher cutoffs in small cells, changes it by +0.08 eV. An edge lies between the mesh's points, where the correction is interpolated. The numerical error is about ±0.10 eV, mostly from interpolating between the mesh's k-points.", "Spin–orbit coupling narrows r²SCAN's gap by 0.12 eV, and with its effect on each edge G₀W₀ would give about 0.84 eV."], "on_the_method": {"caveats": ["An edge lies between the mesh's points, where the correction is interpolated. The numerical error is about ±0.10 eV, mostly from interpolating between the mesh's k-points."], "uncertainty_of_the_calculation": {"band gap": "0.1 eV"}}}, "run_times": {"this_calculation": ["G₀W₀@r²SCAN quasiparticle energies with their ground state, 5 runs (5 atoms): from 8 s (9 k-points, 324 bands, 100 eV screening cutoff) to 2.7 min (9 k-points, 1,270 bands, 260 eV screening cutoff) on 4 vCPUs (AMD EPYC), summing to 6.3 min.", "G₀W₀@r²SCAN quasiparticle energies with their ground state (5 atoms, 108 k-points, 324 bands, 100 eV screening cutoff): 2.6 min on 16 vCPUs (AMD EPYC).", "r²SCAN+rVV10 single point with band energies (5 atoms, 240 k-points, bands at 25 k-points): 5 s on 4 vCPUs (AMD EPYC).", "r²SCAN single point, 2 runs (5 atoms): 3 s (100 k-points) and 3 s (320 k-points) on 4 vCPUs (Intel Xeon).", "r²SCAN single point with band energies, 4 runs (5 atoms, 240 k-points): from 3 s (bands at 1 k-point) to 10 s (bands at 118 k-points) on 4 vCPUs, summing to 23 s.", "r²SCAN+SOC single point with band energies (5 atoms, 144 k-points, with a search for the band edges over many further k-points): 28 s on 16 vCPUs (AMD EPYC).", "Together these used 77 vCPU-minutes."]}}